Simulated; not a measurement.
{"formula": "LaNi2", "space_group": "Fd-3m", "property": "surface energy and work function", "of": {"face": "(1 0 0)", "termination": "half a plane of La, with 2 Ni at 0.91 Å beneath it as cut"}, "method": {"name": "r²SCAN on a slab", "program": "dft", "known_error": "In our r²SCAN tests, work functions were 0.2 eV too low on average and up to 0.7 (37 faces of 16 crystals), and five elements' mean surface energies within 21% of measurement; compounds' are untested."}, "notes": ["The slab has no spin, so any moment that Ni would take up at the face is left out.", "The surface stress is rough: in our test on one face of a metal, it went from 0.8 to 1.9 N/m with the mesh and the thickness.", "The cut leaves half of one plane on each side, and a face that ends in a whole plane can have very different values.", "The cut breaks 37.4 La–Ni (3.03 Å), 15.0 Ni–Ni (2.58 Å) and 7.5 La–La (3.17 Å) bonds per nm², for the two new faces together.", "The slab is bare and stoichiometric. A learned potential (PET-OMat) chose its cut and starting positions, from which r²SCAN relaxed it. A reconstruction may have been missed, and no other thickness was tried."], "values": {"surface_energy_J_per_m2": 1.07, "work_function_eV": 2.83, "tensile_surface_stress_averaged_over_directions_N_per_m": 1.8, "outer_atoms_move_out_from_slab_middle_A": {"La": -0.31}}, "structure": {"origin_choice": 2, "cell": {"a": 7.311}, "sites": [["La", "8a", 0.125, 0.125, 0.125], ["Ni", "16d", 0.5, 0.5, 0.5]], "relaxed_in": "r²SCAN", "starting_structure": "a calculated one from the Materials Project", "slab": {"atoms": 48, "thickness_A": 14.6, "surface_cell": {"a": 7.31, "b": 7.31, "gamma": 90.0}}}, "ground_state": {"method": "r²SCAN", "program": "dft", "energy_above_hull_meV_per_atom": 25, "magnetic_order": "none"}, "run_times": {"this_property": ["The learned potential PET-OMat, first guess at the structure, which DFT may not use (6 atoms): 7 s on 4 vCPUs (Intel Xeon).", "The learned potential PET-OMat, screening and relaxations of candidate slabs, 3 runs (at most 112 atoms): from 67 s (1 face) to 3.9 min (7 faces) on 16 vCPUs (Intel Xeon), summing to 7.1 min.", "r²SCAN relaxation in a fixed cell, 6 runs (cell with vacuum): from 28 s (24 atoms, 49 k-points, 5 steps) to 7.7 min (84 atoms, 14 k-points, 7 steps) on 16 vCPUs (AMD EPYC), summing to 23 min.", "r²SCAN single point, 10 runs: from 34 s (24 atoms, 121 k-points, cell with vacuum) to 3.9 min (84 atoms, 33 k-points, cell with vacuum) on 16 vCPUs (AMD EPYC), summing to 19 min.", "r²SCAN single point (6 atoms, 1,936 k-points): 48 s on 4 vCPUs (AMD EPYC).", "Together these used 13 vCPU-hours.", "These runs were for 6 cuts of its faces together."]}}